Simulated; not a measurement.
{"formula": "Bi2MnTe4", "space_group": "R-3m", "property": "the optical frequencies, with the atoms that move in each", "method": {"name": "lattice dynamics at Γ, starting from the crystal as relaxed in revPBE+D3", "program": "our DFT code", "run_in": "revPBE+D3", "as_run": ["Our DFT code calculated the vibrations at Γ by perturbation theory in revPBE+D3, for the relaxed crystal, in its magnetic order and averaged over that order's domains."], "in_general": "The harmonic frequencies at the zone centre of the primitive cell are calculated in the ground state's own method and magnetic order, for a metal or an insulator. They leave out the longitudinal shift, anharmonicity and the rest of the zone, so they can't show that a crystal is stable. Against 15 or more crystals' measurements, r²SCAN's and HSE06's highest frequency was typically 2 or 3% off, more if soft. Our DFT code gives the force constants, or VASP the forces on displaced atoms, from which our own scripts take them. The scripts impose the crystal's symmetry and the acoustic sum rule, and find the modes."}, "notes": ["Our DFT code calculated the vibrations at Γ by perturbation theory in revPBE+D3, for the relaxed crystal, in its magnetic order and averaged over that order's domains."], "caution": "Some of these results are doubtful; see the notes after them.", "structure": {"cell": {"a": 4.247, "c": 39.901}, "sites": [["Bi", "6c", 0, 0, 0.4233], ["Mn", "3a", 0, 0, 0], ["Te", "6c", 0, 0, 0.1345], ["Te", "6c", 0, 0, 0.2964]], "relaxed_in": "revPBE+D3", "starting_structure": "a measured one from the Crystallography Open Database"}, "values": {"lowest_optical_vibration_at_Γ_in_cm⁻¹": 36, "highest_vibration_at_Γ_without_the_longitudinal_shift_in_cm⁻¹": 156}, "notes_on_the_results": {"notes": ["Optical vibrations at Γ in cm⁻¹, each with the element that has the largest share of its kinetic energy: 36 (×2, 71% Bi), 54 (56% Bi), 60 (×2, 57% Te), 85 (81% Te), 86 (×2, 91% Te), 101 (×2, 66% Te), 114 (×2, 79% Te), 121 (100% Te), 134 (48% Mn), 142 (×2, 74% Mn), 153 (56% Te), 156 (41% Mn). In a polar crystal these are the transverse frequencies.", "Each element's frequency in cm⁻¹, if one of its atoms moved in every primitive cell, all in step, with the other atoms held, as a root mean square over sites and directions: Bi 81, Mn 131 and Te 96. The root mean square of all the frequencies at Γ, with the three acoustic ones as zero, is 98 cm⁻¹."], "on_the_method": {"caveats": ["D3's coefficients change steeply with this crystal's size, which may have given it a false cell, energy, modulus or magnetic order."]}}, "run_times": {"this_calculation": ["Our DFT code, revPBE+D3 DFPT Γ-point phonons with their ground state (14 atoms, 96 k-points, spin-polarised): 41 min on 16 vCPUs (AMD EPYC).", "Our DFT code, revPBE+D3 DFPT Γ-point phonons with their ground state (14 atoms, 392 k-points, spin-polarised): 93 min on 32 vCPUs (AMD EPYC).", "Together these used 61 vCPU-hours."]}}